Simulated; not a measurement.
{"formula": "Mg5CuGa4", "space_group": "P4/mmm", "property": "optical response and colour of a metal", "method": {"name": "r²SCAN", "program": "dft", "known_error": "In our tests on 21 metals, its reflectance near 633 nm missed the measured one by 4 percentage points in the median, but by 19 to 28 in copper, TiN and AuAl₂, and in an earlier test by 38 in VN."}, "notes": ["The spectrum is that of independent particles, without local fields or spin–orbit coupling. The free electrons' damping isn't calculated, but taken as 0.1 eV. The transitions between bands are smeared by 0.1 eV, and their lifetimes, which would smooth peaks and dips, are left out.", "A reflectance is a flat surface's at normal incidence, and the colour is that of its mirror reflection in daylight. They and ε are means over polarisations. The film is free-standing and has that mean ε, and the sunlight is AM1.5G. The sphere is far smaller than the wavelength, and a value for a range is a mean over photon energy.", "The lowest plasmon is taken as the first energy at which ε₁ rises through zero with an ε₂ under 2, or under 5 if that zero is sharp. The strongest peak of energy loss can lie far higher. Over 8 eV ε₁ often grazes zero, so the plasmon can be many eV wide, and another zero could have counted. Its energy hasn't been tested against measurement."], "caution": "The crystal's structure or ground state is in some doubt; see the notes after the results.", "structure": {"cell": {"a": 3.134, "c": 18.204}, "sites": [["Mg", "1a", 0, 0, 0], ["Mg", "2g", 0, 0, 0.2099], ["Mg", "2g", 0, 0, 0.4149], ["Cu", "1d", 0.5, 0.5, 0.5], ["Ga", "2h", 0.5, 0.5, 0.105], ["Ga", "2h", 0.5, 0.5, 0.3129]], "relaxed_in": "r²SCAN", "starting_structure": "a calculated one from the Alexandria database"}, "values": {"unscreened_plasma_energy_of_free_electrons_eV": 8.68, "least_unscreened_plasma_energy_over_polarisations_eV": 7.98, "polarisation_of_plasmon_and_onset": "across c", "lowest_plasmon_eV": 13.04, "interband_onset_eV": null, "reflectance_percent": {"450 nm": 74, "550 nm": 82, "633 nm": 87, "650 nm": 88}, "permittivity_at_633_nm": {"ε1": -26, "ε2": 11}, "interband_ε2": {"0.5 eV": 107, "0.75 eV": 61, "1 eV": 49, "1.25 eV": 21, "1.5 eV": 13, "2 eV": 9.9, "3 eV": 9.4, "5 eV": 3.0}, "plasmonic_quality_−ε1/ε2_at_633_nm": 2.4, "colour_CIELAB": {"L*": 93, "a*": 1, "b*": 7, "C*": 7}, "sunlight_absorbed_by_an_opaque_piece_percent": 14, "daylight_through_a_10_nm_film_percent": 25, "width_of_hyperbolic_range_eV": 0.0, "absorption_of_a_small_sphere_in_water_um2_per_um3": {"400 to 700 nm": 12, "700 to 1350 nm": 0.93}, "mean_interband_ε2_from_800_to_2500_nm": 45}, "ground_state": {"method": "r²SCAN", "program": "dft", "energy_above_hull_meV_per_atom": 75, "magnetic_order": "none"}, "notes_on_the_results": {"notes": ["The free electrons' plasma energy is 8.68 eV (9.0 across c and 8.0 along c). The plasmon is given for light polarised across c, where the crystal conducts best. With the transitions between bands, the lowest plasmon lies at 13.04 eV, where that polarisation's ε₁ rises through zero and ε₂, with the free electrons' part, is 0.16.", "Up to 8 eV, the mean ε₂ of the transitions between bands has a local peak of 14 at 3.4 eV. For light polarised across c, the ε₂ of the transitions between bands is already over 1 at 0.3 eV, the lowest energy that is looked at, so no onset is given. A clear window, in which it stays under 1 just above the plasmon, is looked for only where the plasmon lies under 5 eV.", "At 633 nm, depending on the polarisation, it reflects 89% across c and 81% along c, a contrast of 8 points.", "Between 0.5 and 5 eV, a small sphere of it in water absorbs with its most prominent peak at 3.08 eV, where its cross-section for each volume is 30 μm² per μm³ and ε is −4.8 + 6.2i for the polarisation that absorbs most. By 5 eV that cross-section has risen further, to 86. The sphere's plasmon needs ε₁ near −3.5 and a small ε₂.", "The remaining notes are on the crystal's structure and ground state.", "The crystal's relaxation moved far from the starting structure."]}, "run_times": {"this_property": ["r²SCAN single point with independent-particle optics (10 atoms, 392 k-points, 117 bands, k·p interpolation between the k-points): 2.6 min on 4 vCPUs (Intel Xeon)."]}}